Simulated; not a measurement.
{"formula": "PbZrO3", "space_group": "Amm2", "property": "point defect", "of": {"defect": "Zr vacancy"}, "method": {"name": "r²SCAN supercell at one k-point, searched from several starting structures in PBEsol, corrected for its size, and set against HSE06's band edges", "program": "VASP 6.6.1, with our DFT code for the band edges and the permittivity, and pydefect 0.10.1 for the correction", "known_error": "This sort of defect wasn't checked systematically, but donors' levels deeper than 0.1 eV were 0.4 eV from measured ones on average, and anion vacancies' 0.6 eV; formation energies were 0.5 eV off for Schottky and Frenkel pairs, nearly all in halides, and a like calculation of neutral oxygen vacancies was 0.8 eV off."}, "notes": ["Charges from +4 to −4 were calculated, in a supercell of 60 atoms whose images lie 10.2 Å apart. There, at one mean-value k-point, away from Γ, VASP relaxed 51 defect structures with PBEsol, and then, with r²SCAN, the best at each charge that the defect held. A relaxation stops, often at its first step in the second functional, once it is predicted to gain under 4 meV more in the first or 8 meV in the second, and that gain is counted. One that runs out of steps may have up to 50 meV left. The size correction (after Kumagai and Oba) uses a static permittivity taken as 21 to over 200 by axis. In our DFT code's perturbation theory with r²SCAN a polar vibration is imaginary, at 79i cm⁻¹, so the crystal has no static permittivity of its own, and that vibration is taken as real and very soft.", "The band edges are HSE06's, by our DFT code, 3.7 eV apart. Aligned by the mean electrostatic potential, HSE06's valence-band top lies 0.43 eV below r²SCAN's, and its conduction-band bottom 0.14 eV above r²SCAN's, whose gap is 3.12 eV with the supercell's settings. These values leave out spin–orbit coupling, which narrows the ground state's gap by 0.28 eV. Unless it is said below, a deep level stays put while those edges move, so its depth changes by that edge's shift.", "Each charge's spin was chosen at a k-point that splits degenerate levels, and in PBEsol unless another came close there, so a higher one may be the true one. Only the nearest neighbours are listed, so longer bonds may be left out.", "The remaining notes are on the crystal's structure and ground state.", "A real form can lie above another if it is made at high pressure or temperature. DFT can also misrank two forms, as r²SCAN puts rutile above anatase, and hcp Co above bcc.", "The gap in r²SCAN is typically 20 to 30% too narrow, by our tests.", "With spin–orbit coupling a gap in r²SCAN is usually too narrow, so it needn't be nearer the real one than the gap without."], "caution": "Some of these results are doubtful; see the notes after them.", "values": {"stable_charges": null, "transition_levels": null, "formation_energy_with_fermi_level_at_valence_band_top_eV": null, "formation_energy_with_fermi_level_in_mid_gap_eV": null}, "structure": {"cell": {"a": 4.134, "b": 5.894, "c": 6.024}, "sites": [["Pb", "2a", 0, 0, 0], ["Zr", "2b", 0.5, 0, 0.4408], ["O", "2a", 0, 0, 0.389], ["O", "4e", 0.5, 0.2342, 0.1516]], "relaxed_in": "r²SCAN", "starting_structure": "a calculated one from the Materials Project"}, "ground_state": {"method": "r²SCAN", "program": "our DFT code", "energy_above_hull_meV_per_atom": 41, "magnetic_order": "none"}, "notes_on_the_results": {"notes": ["By its imaginary polar vibration the perfect crystal would distort at 0 K, and these numbers are for the undistorted form.", "The defect's levels aren't settled, since at a charge of +4, 0, −2 and −4 the whole cell rearranged. Started from the same rearrangement, the perfect supercell gains nothing that matters in PBEsol, so the rearrangement is the defect's own, and reaches too far for this cell.", "The study goes on without counting those runs of the defect, so none of the numbers below is settled. That leaves no calculated state at a charge of +4 and −4, though one there may be stable. It may lie far lower, so any formation energy below may be far too high, and any charge beyond those that were calculated is a guess. Started from the distortion around one of the defect's states, the perfect supercell falls by 0.20 eV in PBEsol, and each state's energy may hold a gain of that kind. As the Fermi level rises through the gap, the defect's charge goes from +3 to 0, then −1, then −2. (+3/0) lies 0.74 eV above the valence-band top and 2.95 eV below the conduction-band bottom. It takes more than one electron at once (negative U), and there the charge +2 lies 0.53 eV higher and +1 lies 0.09 eV higher. (0/−1) lies 0.92 eV above the valence-band top and 2.77 eV below the conduction-band bottom. (−1/−2) lies 1.06 eV above the valence-band top and 2.63 eV below the conduction-band bottom.", "At a charge of −2, one Pb atom nearby moves 1.3 Å towards the site, and then has 5 O at 2.08 to 2.43 Å, while 2 other Pb atoms move 0.8 to 1.0 Å towards the site. At a charge of −1, with one unpaired electron and 87% of the atoms' spin on two O, one O atom nearby moves 1.7 Å, and then has 1 O at 1.33 Å. At a charge of 0, with two unpaired electrons and 89% of the atoms' spin on two O, one O atom nearby moves 1.5 Å, and then has 1 O at 1.23 Å. At a charge of +3, with one unpaired electron and 88% of the atoms' spin on three O, one O atom nearby moves 1.9 Å, into the empty site, and then has 2 O at 1.36 Å.", "Formation energy, not settled: 3.16 eV with the Fermi level in mid-gap (2.64 eV at the valence-band top and −0.53 eV at the conduction-band bottom), under the conditions of growth that favour the defect most, with a chemical potential, counted from the element at 0 K, of −9.03 eV for Zr, in equilibrium with O₂ gas at 1000 K and 1 bar and solid ZrO₂ from the Materials Project. Under the conditions that favour it least, it costs 2.79 eV more. Where the energy is below zero, the defect would form until it had moved the Fermi level. These energies put the crystal 41 meV per atom above its competing phases of other formulas, so it is taken as level with them, which narrows the chemical potentials' range or fixes them.", "At a charge of −1 the defect can capture an electron from the conduction-band bottom, which frees 2.63 eV. Its luminescence isn't settled, since its levels aren't, so these numbers are only for information. The atoms then rearrange, by 26.7 amu^½ Å in mass-weighted distance, and give 1.47 eV to phonons, so the emission peaks at 1.17 eV. Of that relaxation, 0.44 eV is the correction for the cell's size, mostly for the ions' polarisation beyond it. The motion and its forces are only those within the cell. An atom moves by 1.5 Å or more, so that distance is too long if a like site lies nearer. By the forces that set off that motion, the phonons' mean energy is 86 meV, and so the Huang–Rhys factor is 17. That makes the band 0.84 eV wide at half its height in the cold, and 0.87 eV at 300 K. The two states' parabolas cross 0.23 eV up, which is the classical barrier to capture without light. Any error in HSE06's gap passes into these energies.", "At a charge of +4, +2, +1, 0, −2 and −4 at least one starting structure didn't settle, or rearranged the whole cell, and is left out. At a charge of −2 or above, the vacancy's holes can bond the anions around it in many ways. So further starting structures brought those anions together, or moved one towards the empty site. The most promising new structures, if any, were also relaxed in r²SCAN, and count where it finds them clearly lower. A still lower one isn't ruled out.", "These further numbers aren't settled. States at a charge of +4, 0, −2 and −4 aren't counted, since the whole cell rearranged. If they are counted, then by r²SCAN's own states, at +4, +3, +2, +1, 0, −1, −2 and −4, (+4/+3) lies 0.61 eV above the valence-band top, (0/−4) lies 0.87 eV above the valence-band top, the uncounted state at a charge of 0 misses being stable by 0.13 eV and the uncounted state at a charge of −2 misses being stable by 0.01 eV. The formation energy in mid-gap is then 0.95 eV, under the conditions of growth that favour the defect most.", "The remaining notes are on the crystal's structure and ground state.", "Another structure of this formula, a measured one (COD 2003071) in space group Pbam, lies 8 meV per atom below the crystal."]}, "run_times": {"this_property": ["Our DFT code, r²SCAN single point (5 atoms, 128 k-points): 8 s on 4 vCPUs (Intel Xeon).", "Our DFT code, HSE06 single point with band energies (5 atoms, 105 k-points, bands at 5 k-points): 24 s on 16 vCPUs (AMD EPYC).", "Our DFT code, r²SCAN single point with band energies (5 atoms, 250 k-points, bands at 4 k-points): 6 s on 4 vCPUs (AMD EPYC).", "Our DFT code, r²SCAN DFPT Γ-point phonons, permittivity and Born charges with their ground state (5 atoms, 128 k-points, further k-points of its own for the field's response): 40 s on 4 vCPUs (Intel Xeon).", "pydefect, finite-size charge corrections, 52 runs: 2 to 3 s each on 4 vCPUs, summing to 2.4 min.", "Its runs, timed or not, include those on the perfect crystal, and any on an element, but not those behind its hull of competing phases."]}}